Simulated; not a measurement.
{"formula": "VAl8", "space_group": "I4/mmm", "property": "plasma frequency and Fermi velocity", "method": {"name": "r²SCAN", "program": "The DFT code and BoltzTraP2 26.3.1", "known_error": "In our tests on 28 metals, its plasma frequencies missed the measured ones by 13% in the median and were mostly too high, most of all in the magnets Fe and FeSn, at 1.7 and 2.6 times the measured."}, "notes": ["BoltzTraP2 interpolated the bands from 12075 irreducible k-points. The sums over the Fermi surface are at 300 K, without spin–orbit coupling, averaged over magnetic domains. The plasma frequency is Drude's, unscreened. All electrons are taken to have one mean free path λ, which isn't calculated. Correlations that make electrons heavier are left out.", "These are the figures of the magnetic order that is given, and can change much with that order.", "The remaining notes are on the crystal's structure and ground state.", "r²SCAN can give a metal moments that are too large, or that the real one lacks, and can choose the wrong order."], "caution": "The crystal's structure or ground state is in some doubt; see the notes after the results.", "structure": {"cell": {"a": 8.575, "c": 3.837}, "sites": [["V", "2a", 0, 0, 0], ["Al", "8h", 0.3381, 0.3381, 0], ["Al", "8i", 0.3275, 0, 0]], "relaxed_in": "r²SCAN", "starting_structure": "a calculated one from the Open Quantum Materials Database"}, "values": {"plasma_frequency_eV": 3.67, "rms_fermi_velocity_1e5_m_per_s": 4.16, "resistivity_times_mean_free_path_1e-16_ohm_m2": 16.8, "lowest_plasma_frequency_eV": 3.43, "highest_plasma_frequency_eV": 3.78, "resistivity_times_mean_free_path_along_best_axis_1e-16_ohm_m2": 15.7, "resistivity_times_mean_free_path_along_worst_axis_1e-16_ohm_m2": 19.3}, "ground_state": {"method": "r²SCAN", "program": "dft", "energy_above_hull_meV_per_atom": 91, "magnetic_order": "antiferromagnetic"}, "notes_on_the_results": {"notes": ["The plasma frequency is 3.78 eV in the ab plane and 3.43 along c, with a root mean square of 3.67. On their own k-mesh, these sums have 0.47 states per eV and atom at the Fermi level.", "The resistivity times λ is 15.7 × 10⁻¹⁶ Ω m² in the ab plane and 19.3 along c, with a harmonic mean of 16.8.", "The remaining notes are on the crystal's structure and ground state.", "In its magnetic order, a distortion strains the crystal by up to 1.5% and shifts atoms by up to 0.03 Å, which is averaged out in the structure that is given."]}, "run_times": {"this_property": ["r²SCAN single point with band energies, 31 runs (18 atoms, 324 k-points, spin-polarised): from 27 s (bands at 86 k-points) to 1.9 min (bands at 805 k-points) on 16 vCPUs, summing to 25 min.", "BoltzTraP2, band interpolation and Boltzmann transport, 4 runs (18 atoms): from 4 s (16 bands, 86 irreducible k-points) to 17 s (18 bands, 1,569 irreducible k-points) on 4 vCPUs (AMD EPYC), summing to 37 s.", "BoltzTraP2, band interpolation and Boltzmann transport, 2 runs (18 atoms, 18 bands): 46 s (4,181 irreducible k-points) and 7.4 min (12,075 irreducible k-points) on 32 vCPUs.", "Together these used 11 vCPU-hours."]}}